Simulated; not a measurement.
{"formula": "PrNbO4", "space_group": "C2/c", "property": "effective masses", "method": {"name": "r²SCAN without spin–orbit coupling or phonons, as the bare bands' conductivity masses, averaged over each edge's carriers at 300 K", "program": "Our DFT code and BoltzTraP2 26.3.1", "known_error": "We have no test with 4f electrons in the core, and in our tests against HSE06 with spin–orbit coupling, r²SCAN's mean masses were 8% off for the electrons of 12 semiconductors and 13% off for the holes of nine, which were mostly too light."}, "notes": ["A carrier's mass is the harmonic mean over directions.", "The distance to the next band is the least at one k-point, among the states within 0.1 eV of the edge.", "Real 4f levels, which are left out, can lie within the gap, and then take the place of a band edge.", "Coordinates of k are in the reciprocal axes of the conventional cell.", "The remaining notes are on the crystal's structure and ground state.", "Pr is calculated as trivalent, with its 4f electrons held in the core, so their moment and levels are left out. Its PAW file is pslibrary's, regenerated with an added f projector that was set by agreement with VASP.", "Pr's filled 4f level can really lie above the anions' bands, and narrow the gap greatly.", "The gap in r²SCAN is usually too narrow, unless a real 4f level lies inside it."], "structure": {"cell": {"a": 7.382, "b": 11.471, "c": 5.237, "beta": 132.08}, "sites": [["Pr", "4e", 0, 0.1281, 0.25], ["Nb", "4e", 0, 0.6097, 0.25], ["O", "8f", 0.1516, 0.2932, 0.6595], ["O", "8f", 0.2419, 0.4658, 0.1787]], "relaxed_in": "r²SCAN", "starting_structure": "a calculated one from the Materials Project"}, "values": {"electron_mass_mₑ": 1.3, "electron_masses_by_direction_mₑ": {"at 17° from the normal to the ab plane": 0.85, "along b": 1.7, "at 17° from a": 2.1}, "electron_density_of_states_mass_mₑ": 1.5, "effective_density_of_conduction_states_at_300_K_per_cm3": 4.8e+19, "conduction_bottom_at": "zone-boundary point k = (0, 1, 0)", "distance_to_the_next_conduction_band_eV": 0.18, "hole_mass_mₑ": 2.3, "hole_masses_by_direction_mₑ": {"at 6° from the normal to the ab plane": 1.4, "at 6° from a": 2.0, "along b": 10}, "hole_density_of_states_mass_mₑ": 3.5, "effective_density_of_valence_states_at_300_K_per_cm3": 1.6e+20, "valence_top_at": "Γ", "distance_to_the_next_valence_band_eV": 0.08}, "ground_state": {"method": "r²SCAN", "program": "our DFT code", "energy_above_hull_meV_per_atom": 0, "magnetic_order_without_4f_moments": "none"}, "run_times": {"this_property": ["Our DFT code, r²SCAN single point with band energies, 5 runs (12 atoms, 60 k-points): from 10 s (bands at 258 k-points) to 14 s (bands at 320 k-points) on 16 vCPUs (AMD EPYC), summing to 59 s.", "BoltzTraP2, band interpolation and Boltzmann transport (12 atoms, 6 bands, 623 irreducible k-points): 11 s on 4 vCPUs (Intel Xeon).", "Together these used 16 vCPU-minutes."]}}